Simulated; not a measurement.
{"material": "amorphous SiO₂/largely crystalline HfO₂ with an oxide layer of 50% Mo and 50% Ta", "family": "dipole layers between amorphous silica and largely crystalline hafnia", "design": {"dopant": "Mo", "codopant": "Ta", "share": 50}, "added_cations_1e14_per_cm2": {"Mo": 3.63, "Ta": 3.63}, "method": "Learned potentials made this structure. NEP89 quenched the two films, and PET-MAD relaxed them, and then, with every mass set to 25 u, melted the middle of the stack at 5000 K, held it at 3200 K for 4.5 ps, cooled it to 1400 K in 9 ps and then to 100 K, and relaxed it. r²SCAN at 500 eV (PAW, Γ point, dipole correction) then relaxed it for up to 12 steps, towards 0.12 eV/Å. Atoms tagged 0 stayed where the potentials put them, and those tagged 2 moved as one body. The undoped stacks' and crystalline oxides' values were calculated beforehand in the DFT code, with the same PAW files. A threshold shift is the vacuum step of a blank, which is the same stack with a layer of HfO₂, less this stack's.", "check_against_measurements": "This method missed its check: for six elements, differences between mean shifts were 0.32 V off, where 0.25 was allowed and predicting no change gives 0.44. That supports a large change's direction, and not its size. The other quantities are unchecked. No measured shift was compared for Mo.", "limits": "There is no silicon channel, gate metal or fixed charge, and the layer was put at the interface by hand. The potentials have no explicit long-range electrostatics. PET-MAD's energies favour large dipoles more than r²SCAN's do, so it probably exaggerates differences between layers. The slab's free faces can set its gap. The melt's height is fixed by an assumed volume for each oxide, which the added thickness mostly repeats.", "note": "This is one small glass. Its step scatters from glass to glass by 0.6 to 1.2 V, depending on the layer, so only the mean of many is a prediction. A state's shares are as the DFT code divides it among the atoms, and another division would give other shares.", "zero_of_the_shifts": "The blank only adds HfO₂ to HfO₂, which should shift nothing, yet its vacuum step lies 0.26 ± 0.05 V from that of the stack with no layer, for an unknown cause. So the zero of these shifts is unsure by about that much, and those from the blank were mostly more negative than the measured ones.", "threshold_shift_of_all_cells_V": {"mean": -0.344, "standard_error": 0.074, "cells": 125, "mean_from_the_stack_with_no_layer": -0.078}, "r2SCAN": {"vacuum_step_hafnia_less_silica_eV": -1.676, "slab_gap_eV": 2.692, "highest_filled_state_shares": {"Si": 0.0, "O": 0.96, "Hf": 0.03, "Mo": 0.0, "Ta": 0.0}, "lowest_empty_state_shares": {"Si": 0.0, "O": 0.38, "Hf": 0.01, "Mo": 0.55, "Ta": 0.06}, "threshold_shift_V": 0.075, "largest_force_left_eV_per_angstrom": 0.101, "dopants": {"Mo": {"effective_coordination_number": 3.84, "oxygen_bond_angstrom": 1.779, "share_of_its_oxygens_on_Si": 0.06, "share_of_its_oxygens_on_Hf": 0.12}, "Ta": {"effective_coordination_number": 5.08, "oxygen_bond_angstrom": 1.94, "share_of_its_oxygens_on_Si": 0.05, "share_of_its_oxygens_on_Hf": 0.53}}, "Si_O_Si_bridges": 47, "oxygens_on_one_Si": 2, "O_O_bonds": 0}, "structure_from_the_learned_potentials": {"cell_angstrom": [10.5, 10.5, 30.0], "elements": "Si Si Si Si O Si O O O O O O O O Si O Si O O O O Si Si O Si O Si Si O Si O Si O O Si O O Si Si O Si O O O Si O Si O O O O O O O O Si O O O Si O O O O O O Si O O O Si O O O O Hf Hf Hf O O Hf O Hf O Hf O O Hf O O Hf Hf O O Hf Hf O O Hf Hf O O O O Hf O O Hf O Hf O O Hf O O O O O O O Hf O O O O Hf Hf O O O O O Hf Hf O O O O O O O O Hf Hf Mo O Ta O O O O O Ta O O O Ta Mo O O O O O O O Ta O O O Mo O Mo O O", "tags": "101101010100101010011001100100000010100100011100110111110010110101011110122222222111122111122121111111221112212121212212111211212211122212122222111111111111111111111111111111", "positions_angstrom": [[5.297, 9.808, 12.62], [0.029, 0.477, 6.137], [4.283, 1.192, 10.804], [1.386, 1.086, 9.806], [0.359, 4.674, 5.498], [9.31, 2.506, 10.97], [9.82, 3.483, 7.52], [8.614, 1.158, 11.602], [0.684, 6.24, 7.708], [6.788, 9.67, 11.946], [0.181, 1.954, 5.486], [3.672, 9.9, 7.79], [10.218, 7.541, 9.997], [10.15, 7.222, 5.509], [4.451, 3.876, 9.444], [7.643, 7.976, 5.587], [10.32, 6.189, 9.078], [6.54, 6.491, 7.385], [8.519, 3.264, 5.217], [4.919, 10.485, 9.9], [1.356, 8.317, 12.049], [5.299, 6.483, 8.397], [2.772, 0.63, 7.188], [1.389, 4.499, 12.336], [8.258, 10.076, 11.316], [7.267, 3.893, 7.44], [9.726, 9.904, 8.658], [2.018, 5.071, 10.951], [4.418, 3.445, 7.889], [9.18, 8.419, 6.014], [9.658, 9.838, 5.338], [4.358, 3.107, 6.318], [4.987, 6.878, 5.306], [2.139, 1.494, 8.416], [10.351, 4.821, 12.806], [1.559, 10.446, 6.346], [4.182, 8.652, 12.21], [0.732, 6.16, 6.078], [6.57, 6.749, 5.797], [5.237, 7.988, 9.016], [3.713, 6.039, 5.969], [9.44, 8.628, 7.633], [3.912, 6.239, 7.573], [4.951, 2.586, 10.308], [4.212, 9.236, 9.151], [1.911, 7.341, 16.769], [8.556, 4.02, 8.394], [9.779, 0.637, 7.582], [4.764, 0.811, 12.295], [10.084, 4.685, 14.415], [2.232, 6.563, 5.576], [0.287, 2.12, 10.382], [5.351, 5.257, 9.488], [9.306, 9.004, 11.979], [8.43, 3.115, 9.731], [10.336, 7.8, 11.629], [7.074, 5.351, 5.146], [8.817, 5.601, 8.717], [9.425, 3.68, 12.085], [9.993, 3.36, 5.909], [0.69, 5.208, 10.019], [2.652, 1.063, 10.829], [3.708, 4.437, 5.621], [0.593, 10.164, 9.535], [3.584, 1.677, 6.229], [2.892, 6.418, 11.232], [7.146, 3.866, 5.815], [2.996, 4.119, 10.101], [2.926, 8.698, 9.967], [8.452, 9.937, 9.687], [2.861, 8.026, 11.439], [5.812, 2.971, 5.585], [4.427, 2.82, 20.787], [0.799, 6.669, 24.801], [7.802, 6.668, 24.794], [4.302, 0.05, 23.323], [6.051, 2.714, 24.424], [7.801, 0.052, 23.325], [6.051, 4.185, 23.031], [9.554, 6.713, 22.838], [9.55, 2.714, 24.43], [4.268, 8.168, 21.103], [4.215, 9.606, 19.622], [7.796, 2.87, 21.004], [0.85, 9.642, 19.432], [6.052, 6.712, 22.838], [9.552, 4.185, 23.04], [4.414, 4.196, 19.268], [2.641, 0.409, 19.364], [4.251, 5.531, 21.14], [7.885, 9.616, 19.206], [7.802, 5.3, 23.32], [7.797, 3.862, 24.851], [0.983, 5.538, 21.034], [0.802, 5.302, 23.326], [7.874, 4.322, 19.55], [2.522, 3.332, 19.201], [5.154, 7.819, 18.831], [0.708, 4.273, 19.424], [2.584, 1.85, 20.74], [9.166, 10.107, 15.725], [6.235, 2.834, 19.038], [2.548, 1.465, 22.841], [2.55, 9.438, 23.04], [9.551, 1.729, 20.756], [0.716, 0.313, 21.131], [0.828, 8.076, 20.967], [0.799, 0.052, 23.326], [6.053, 1.462, 22.84], [5.919, 6.853, 20.692], [2.548, 6.716, 22.842], [0.793, 2.843, 20.976], [4.301, 5.3, 23.322], [6.419, 3.158, 15.286], [4.303, 6.667, 24.796], [7.939, 4.02, 17.309], [9.55, 9.436, 23.034], [4.302, 3.86, 24.849], [4.352, 0.365, 21.248], [6.052, 9.434, 23.034], [6.127, 1.572, 20.737], [7.865, 0.301, 21.119], [7.768, 5.636, 21.212], [0.801, 1.419, 24.801], [9.492, 5.624, 19.34], [9.5, 7.083, 20.68], [2.551, 2.714, 24.426], [9.505, 0.461, 19.101], [7.8, 9.11, 24.851], [0.798, 9.112, 24.852], [7.568, 8.093, 20.505], [7.814, 1.19, 17.46], [2.556, 6.968, 20.761], [2.55, 7.964, 24.428], [4.302, 9.109, 24.85], [0.801, 3.862, 24.854], [9.923, 2.507, 16.157], [7.801, 1.419, 24.8], [3.099, 5.904, 18.899], [4.3, 1.418, 24.795], [2.551, 4.186, 23.037], [9.551, 1.465, 22.844], [6.052, 7.962, 24.424], [9.55, 7.963, 24.424], [8.611, 8.187, 15.864], [3.923, 9.279, 17.141], [9.594, 4.484, 16.256], [6.008, 0.031, 19.307], [5.349, 0.966, 16.576], [2.526, 8.36, 19.147], [5.316, 9.836, 14.272], [6.117, 5.408, 19.274], [6.488, 2.53, 17.046], [4.487, 6.246, 16.38], [6.337, 5.706, 14.492], [4.899, 3.798, 17.222], [3.695, 7.287, 17.647], [1.624, 7.769, 15.034], [9.583, 3.09, 19.194], [4.019, 4.305, 14.196], [8.965, 6.407, 16.303], [2.105, 6.442, 14.117], [0.518, 4.689, 17.346], [7.684, 8.717, 17.354], [10.358, 8.079, 14.844], [9.705, 0.841, 16.981], [7.49, 8.118, 14.643], [9.662, 8.474, 19.176], [2.79, 9.074, 14.768], [4.2, 10.409, 15.656], [0.753, 10.396, 17.482], [5.223, 4.72, 15.292], [3.057, 1.073, 15.3], [10.001, 6.374, 12.361]]}, "structure_after_r2SCAN": {"cell_angstrom": [10.5, 10.5, 30.0], "elements": "Si Si Si Si O Si O O O O O O O O Si O Si O O O O Si Si O Si O Si Si O Si O Si O O Si O O Si Si O Si O O O Si O Si O O O O O O O O Si O O O Si O O O O O O Si O O O Si O O O O Hf Hf Hf O O Hf O Hf O Hf O O Hf O O Hf Hf O O Hf Hf O O Hf Hf O O O O Hf O O Hf O Hf O O Hf O O O O O O O Hf O O O O Hf Hf O O O O O Hf Hf O O O O O O O O Hf Hf Mo O Ta O O O O O Ta O O O Ta Mo O O O O O O O Ta O O O Mo O Mo O O", "tags": "101101010100101010011001100100000010100100011100110111110010110101011110122222222111122111122121111111221112212121212212111211212211122212122222111111111111111111111111111111", "positions_angstrom": [[5.364, 9.777, 12.546], [0.029, 0.477, 6.137], [4.303, 1.189, 10.8], [1.402, 1.076, 9.805], [0.359, 4.674, 5.498], [9.346, 2.508, 10.96], [9.82, 3.483, 7.52], [8.667, 1.154, 11.601], [0.684, 6.24, 7.708], [6.841, 9.651, 11.87], [0.181, 1.954, 5.486], [3.672, 9.9, 7.79], [10.249, 7.531, 9.999], [10.15, 7.222, 5.509], [4.482, 3.871, 9.433], [7.643, 7.976, 5.587], [10.321, 6.182, 9.071], [6.54, 6.491, 7.385], [8.519, 3.264, 5.217], [4.946, 10.493, 9.888], [1.414, 8.3, 12.038], [5.299, 6.483, 8.397], [2.772, 0.63, 7.188], [1.506, 4.522, 12.28], [8.318, 10.072, 11.305], [7.267, 3.893, 7.44], [9.726, 9.904, 8.658], [2.059, 5.076, 10.863], [4.418, 3.445, 7.889], [9.18, 8.419, 6.014], [9.658, 9.838, 5.338], [4.358, 3.107, 6.318], [4.987, 6.878, 5.306], [2.139, 1.494, 8.416], [10.47, 4.809, 12.748], [1.559, 10.446, 6.346], [4.242, 8.622, 12.167], [0.732, 6.16, 6.078], [6.57, 6.749, 5.797], [5.237, 7.988, 9.019], [3.713, 6.039, 5.969], [9.44, 8.628, 7.633], [3.912, 6.239, 7.573], [4.968, 2.59, 10.319], [4.229, 9.248, 9.141], [2.507, 7.195, 16.63], [8.556, 4.02, 8.394], [9.779, 0.637, 7.582], [4.794, 0.779, 12.284], [10.387, 4.618, 14.361], [2.232, 6.563, 5.576], [0.315, 2.124, 10.368], [5.374, 5.253, 9.482], [9.369, 9.005, 11.974], [8.443, 3.12, 9.74], [10.392, 7.793, 11.625], [7.074, 5.351, 5.146], [8.817, 5.601, 8.717], [9.504, 3.679, 12.076], [9.993, 3.36, 5.909], [0.684, 5.18, 9.999], [2.673, 1.058, 10.827], [3.708, 4.437, 5.621], [0.593, 10.162, 9.539], [3.584, 1.677, 6.229], [2.929, 6.431, 11.083], [7.146, 3.866, 5.815], [3.004, 4.101, 10.026], [2.933, 8.75, 9.958], [8.465, 9.934, 9.682], [2.903, 8.018, 11.397], [5.812, 2.971, 5.585], [5.025, 2.661, 20.683], [1.409, 6.513, 24.672], [8.413, 6.513, 24.665], [4.912, -0.106, 23.194], [6.662, 2.558, 24.295], [8.412, -0.104, 23.196], [6.662, 4.029, 22.902], [10.164, 6.558, 22.709], [10.161, 2.558, 24.301], [4.874, 8.008, 20.977], [4.812, 9.447, 19.495], [8.398, 2.698, 20.879], [1.448, 9.48, 19.295], [6.663, 6.557, 22.709], [10.162, 4.029, 22.91], [5.01, 4.031, 19.165], [3.242, 0.251, 19.228], [4.854, 5.373, 21.008], [8.486, 9.454, 19.139], [8.412, 5.144, 23.192], [8.408, 3.706, 24.722], [1.584, 5.385, 20.9], [1.412, 5.146, 23.197], [8.468, 4.155, 19.44], [3.125, 3.161, 19.084], [5.746, 7.649, 18.701], [1.313, 4.115, 19.29], [3.18, 1.687, 20.613], [9.695, 9.911, 15.642], [6.808, 2.665, 18.928], [3.158, 1.309, 22.712], [3.161, 9.282, 22.911], [10.162, 1.572, 20.628], [1.324, 0.161, 20.994], [1.43, 7.923, 20.846], [1.41, -0.104, 23.197], [6.664, 1.306, 22.712], [6.522, 6.693, 20.566], [3.158, 6.56, 22.714], [1.394, 2.693, 20.855], [4.912, 5.145, 23.193], [6.96, 3.039, 15.182], [4.914, 6.511, 24.667], [8.486, 3.861, 17.237], [10.161, 9.28, 22.906], [4.913, 3.704, 24.72], [4.942, 0.207, 21.116], [6.663, 9.278, 22.905], [6.718, 1.41, 20.616], [8.474, 0.139, 21.002], [8.377, 5.474, 21.087], [1.411, 1.264, 24.672], [10.089, 5.456, 19.219], [10.11, 6.911, 20.558], [3.162, 2.558, 24.297], [10.097, 0.301, 18.97], [8.41, 8.955, 24.722], [1.409, 8.956, 24.723], [8.173, 7.926, 20.414], [8.394, 1.066, 17.341], [3.154, 6.813, 20.641], [3.16, 7.808, 24.299], [4.912, 8.953, 24.721], [1.412, 3.706, 24.725], [10.482, 2.358, 16.049], [8.412, 1.263, 24.671], [3.688, 5.739, 18.769], [4.911, 1.262, 24.666], [3.162, 4.031, 22.908], [10.161, 1.309, 22.715], [6.662, 7.807, 24.295], [10.161, 7.807, 24.295], [9.078, 7.997, 15.82], [4.449, 9.135, 17.063], [10.114, 4.315, 16.21], [6.606, -0.133, 19.2], [5.896, 0.824, 16.492], [3.119, 8.192, 19.035], [5.538, 9.77, 14.186], [6.717, 5.239, 19.163], [7.024, 2.373, 16.93], [5.084, 6.099, 16.247], [6.678, 5.505, 14.15], [5.467, 3.651, 17.121], [4.284, 7.121, 17.532], [2.094, 7.728, 14.954], [10.194, 2.925, 19.065], [4.403, 4.052, 14.208], [9.401, 6.242, 16.293], [2.721, 6.576, 13.894], [1.099, 4.554, 17.223], [8.195, 8.574, 17.311], [10.8, 7.836, 14.801], [10.261, 0.673, 16.854], [7.917, 7.925, 14.634], [10.255, 8.31, 19.065], [3.034, 9.208, 14.778], [4.585, 10.37, 15.661], [1.318, 10.216, 17.348], [5.701, 4.552, 15.145], [3.485, 1.111, 15.49], [10.075, 6.364, 12.363]]}, "run_times": ["melt and quench of 2 cells with the learned potential PET-MAD, 64 runs (174 atoms): 3,138 to 5,772 s each on 4 vCPUs (AMD EPYC, Intel Xeon).", "r²SCAN relaxation, 128 runs (174 atoms): 139 to 947 s each on 16 vCPUs (AMD EPYC, Intel Xeon).", "HSE06 single point, 4 runs (174 atoms): 534 to 1,585 s each on 16 vCPUs (AMD EPYC, Intel Xeon)."]}